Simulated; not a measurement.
{"formula": "Cs2HfBr4Cl2", "space_group": "C2/m", "property": "Bader charges", "method": {"name": "r²SCAN+rVV10, with Bader's analysis of the density", "program": "our DFT code", "known_error": "In our tests on over 100 crystals, our DFT code's and VASP's mean charges of an element differed by 0.01 e in the median, and by about 0.3 e at most, in perchlorates, where our DFT code's match a calculation with all the electrons."}, "notes": ["A Bader charge is not an oxidation state: in a salt it's usually smaller, and in an alloy it also counts how the atoms share the space.", "Our own script averages the atoms' charges, and gives any maximum of the density on a bond between two like atoms of a non-metal or metalloid to those atoms.", "The values leave out spin–orbit coupling.", "The remaining notes are on the crystal's structure and ground state.", "The gap of a halide in r²SCAN+rVV10 is typically 25 to 35% too narrow, by our tests."], "values": {"mean_charges_e": {"Cs": 0.87, "Hf": 2.39, "Br": -0.67, "Cl": -0.71}, "mean_basin_volumes_Å3": {"Cs": 37.1, "Hf": 12.1, "Br": 36.6, "Cl": 31.8}}, "structure": {"cell": {"a": 12.824, "b": 7.514, "c": 6.15, "beta": 88.76}, "sites": [["Cs", "4i", 0.3317, 0, 0.2614], ["Hf", "2a", 0, 0, 0], ["Br", "8j", 0.0846, 0.2478, 0.2371], ["Cl", "4i", 0.1566, 0, 0.7663]], "relaxed_in": "r²SCAN+rVV10", "starting_structure": "a calculated one from the Alexandria database"}, "ground_state": {"method": "r²SCAN+rVV10", "program": "our DFT code", "energy_above_hull_meV_per_atom": 18, "magnetic_order": "none"}, "run_times": {"this_property": ["Our DFT code, r²SCAN+rVV10 single point with Bader charges (9 atoms, 120 k-points): 52 s on 4 vCPUs (Intel Xeon)."]}}